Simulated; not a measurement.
{"formula": "ScNbAs2", "space_group": "R3m", "property": "band gap", "method": {"name": "HSE06, without phonons or spin–orbit coupling", "program": "dft", "known_error": "In our tests HSE06 closed several narrow gaps, of up to 0.3 eV, and an optical one of 0.75 eV. A zero can also be false where the real crystal has a lower symmetry."}, "values": {"band_gap_eV": 0.0}, "structure": {"cell": {"a": 3.678, "c": 19.472}, "sites": [["Sc", "3a", 0, 0, 0], ["Nb", "3a", 0, 0, 0.1727], ["As", "3a", 0, 0, 0.4233], ["As", "3a", 0, 0, 0.585]], "relaxed_in": "r²SCAN", "starting_structure": "a calculated one from the Alexandria database"}, "ground_state": {"method": "r²SCAN", "program": "dft", "energy_above_hull_meV_per_atom": 76, "band_gap_eV": 0.0, "magnetic_order": "none"}, "notes_on_the_results": {"notes": ["The valence and conduction bands overlap, by at least 0.14 eV."]}, "run_times": {"this_property": ["HSE06 single point with band energies (4 atoms, 256 k-points, bands at 6 k-points): 20 s on 16 vCPUs (AMD EPYC)."]}}